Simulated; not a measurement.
{"formula": "InVO4", "space_group": "P2/c", "property": "point defect", "of": {"defect": "F on O's site", "site": ["O", "4g", 0.2897, 0.4032, 0.0441]}, "method": {"name": "r²SCAN supercell at one k-point, searched from several starting structures in PBEsol, relaxed in VASP, given its energies by single points in our DFT code, corrected for its size, and set against HSE06's band edges", "program": "VASP 6.6.1 for the supercells' structures, with our DFT code for their energies, our DFT code for the band edges and the permittivity, and pydefect 0.10.1 for the correction", "known_error": "Twenty donors' levels were 0.15 eV from measured ones on average, but the seven deeper than 0.1 eV were 0.4 off and the worst 1.4; formation energies were 0.5 eV off for Schottky and Frenkel pairs, nearly all in halides, and a like calculation of neutral oxygen vacancies was 0.8 eV off. All those tests but the oxygen vacancies' had VASP's energies for the supercells, and not our DFT code's. The cells weren't relaxed again in our DFT code, which would usually change the energies only slightly. A capture's relaxation and emission peak are more sensitive to that."}, "notes": ["Charges from +1 to −1 were calculated, in a supercell of 96 atoms whose images lie 11.0 Å apart. There, at one mean-value k-point, away from Γ, VASP relaxed eleven defect structures with PBEsol, and then, with r²SCAN, the best at each charge that the defect held. A relaxation stops, often at its first step in the second functional, once it is predicted to gain under 4 meV more in the first or 8 meV in the second, and that gain is counted. One that runs out of steps may have up to 50 meV left. The size correction (after Kumagai and Oba) uses a static permittivity of 19 to 47 by axis. Of two sites it is on the one that is lowest at a charge of +1, by 0.06 eV in PBEsol. Its other charges were started only there, and on another site its levels may differ.", "Only the nearest neighbours are listed, so longer bonds may be left out. In such a compound of V, HSE06's gap may be too wide as well as too narrow, and the levels' depths err with it. The edges' error also passes into the formation energies of charged states, and of those with a shallow or localised carrier.", "The remaining notes are on the crystal's structure and ground state.", "A real form can lie above another if it is made at high pressure or temperature. DFT can also misrank two forms, as r²SCAN puts rutile above anatase, and hcp Co above bcc.", "The gap in r²SCAN is typically 20 to 30% too narrow, by our tests."], "caution": "Some of these results are doubtful; see the notes after them.", "values": {"host_band_gap_eV": 3.04, "stable_charges": [1, 0], "further_charges_may_be_stable": true, "transition_levels": [{"charges": "+1/0", "above_valence_band_eV": 2.6, "below_conduction_band_eV": 0.44, "kind": "electron localised at the defect"}], "formation_energy_with_fermi_level_at_valence_band_top_eV": {"+1": -2.34, "0": 0.26}, "formation_energy_with_fermi_level_in_mid_gap_eV": -0.82, "growth_for_these_energies": {"favours_the_defect": "most", "chemical_potentials_from_elements_at_0_K_eV": {"F": -3.17, "O": -1.77}, "in_equilibrium_with": ["the phases into which the crystal would decompose, in its place", "solid In₂O₃ from the Materials Project", "solid InV₃O₉ from Alexandria", "solid V₆O₁₃ from the Materials Project", "solid InOF from the Materials Project"]}, "unpaired_electrons": {"+1": 0, "0": 1}, "capture_of_a_carrier": {"charge_before": 0, "captures": "hole", "zero_phonon_line_eV": 2.6, "relaxation_energy_eV": 0.64, "mean_phonon_energy_meV": 77, "huang_rhys_factor": 8.3, "classical_barrier_to_nonradiative_capture_eV": 1.5, "emission_peak_if_radiative_eV": 1.96, "emission_width_at_300_K_eV": 0.55}}, "structure": {"cell": {"a": 4.737, "b": 5.632, "c": 4.942, "beta": 92.15}, "sites": [["In", "2e", 0, 0.2005, 0.25], ["V", "2f", 0.5, 0.6809, 0.25], ["O", "4g", 0.2515, 0.1235, 0.611], ["O", "4g", 0.2897, 0.4032, 0.0441]], "relaxed_in": "r²SCAN", "starting_structure": "a calculated one from the Materials Project"}, "ground_state": {"method": "r²SCAN", "program": "our DFT code", "energy_above_hull_meV_per_atom": 57, "magnetic_order": "none"}, "notes_on_the_results": {"notes": ["Aligned by the mean electrostatic potential, HSE06's valence-band top lies 0.66 eV below r²SCAN's, and its conduction-band bottom 0.43 eV above r²SCAN's, whose gap is 1.94 eV with the supercell's settings. Unless it is said below, a deep level stays put while those edges move, so its depth changes by that edge's shift.", "The formation energies and levels are from single points in our DFT code with r²SCAN, at the same k-point, on the structures that VASP relaxed: the perfect cell's and the defect's at a charge of +1, and also as the trapped electron distorts it. The elements' energies are our DFT code's too, as the chemical potentials are. The structures, the spins, the orbitals that decide which states count and the relaxation that follows a capture are VASP's. So are r²SCAN's own gap and band edges above, and the energy by which the perfect crystal traps a carrier, which therefore compares only roughly with the energies here.", "At the level (+1/0) the electron is localised on a single V (one with 1 F and 5 O neighbours). Its energy is taken from the orbital that it fills, in the distorted cell with that orbital empty, since r²SCAN would spread it out, and moves with the conduction-band bottom from r²SCAN to HSE06. It isn't known whether the defect can turn negative, since no starting structure put a second electron into the first one's distortion.", "At a charge of +1, it has 2 V at 2.08 to 2.27 Å, 1 In at 2.12 Å and 1 O at 2.37 Å, where O had 2 V at 1.85 to 2.10 Å, 1 In at 2.08 Å and 1 O at 2.33 Å. At a charge of 0 the defect has the localised electron. 75% of its orbital is on one V. The V's 5 bonds to O, of 1.73 to 2.05 Å, change by between −0.01 and +0.09 Å, and its bond to F, of 2.08 Å, lengthens by 0.01 Å.", "These energies put the crystal 12 meV per atom above its competing phases of other formulas, which is within the functional's error, so it is taken as level with them, which narrows the chemical potentials' range or fixes them.", "At a charge of 0 the defect can capture a hole from the valence-band top, which frees 2.60 eV. The atoms then move, by 1.7 amu^½ Å in mass-weighted distance, and give 0.64 eV to phonons, so the emission peaks at 1.96 eV. Of that relaxation, 0.24 eV is the correction for the cell's size, mostly for the ions' polarisation beyond it. The motion and its forces are only those within the cell. By the forces that set off that motion, the phonons' mean energy is 77 meV, and so the Huang–Rhys factor is 8.3. That makes the band 0.52 eV wide at half its height in the cold, and 0.55 eV at 300 K. The two states' parabolas cross 1.5 eV up, which is the classical barrier to capture without light. Any error in HSE06's gap passes into these energies. Stiff modes rule the phonons' mean energy, so the Huang–Rhys factor is a lower bound. The hole is taken from its band's edge, though by this method it first traps itself in this crystal, by perhaps 0.20 eV, which would lower the zero-phonon line by as much. In our tests in GaN, this method's emission peaks were 0.15 to 0.9 eV too low.", "At a charge of −1 the extra electrons spread widely from each of the search's usual starting structures that settled in PBEsol, whose conduction band lies too low. So four distorted starting structures were relaxed again at a k-point where that band lies 0.07 eV higher. None gave a settled structure with those electrons localised in the gap. A DX centre isn't ruled out.", "F₂ and O₂ are taken as no richer than at 1000 K and 1 bar, and all else is at 0 K. With the Fermi level less than 2.34 eV above the valence-band top its energy is below zero, so it would form until it had pushed the Fermi level back.", "The remaining notes are on the crystal's structure and ground state.", "The crystal lies 57 meV per atom above another structure of this formula, a measured one (COD 2106117) in space group Cmcm."]}, "run_times": {"this_property": ["Our DFT code, r²SCAN single point, 4 runs: from 10 s (12 atoms, 72 k-points) to 69 s (96 atoms, 1 k-point) on 4 vCPUs, summing to 3.1 min.", "Our DFT code, HSE06 single point with band energies (12 atoms, 72 k-points, bands at 2 k-points): 41 s on 16 vCPUs (AMD EPYC).", "Our DFT code, r²SCAN single point with band energies, 2 runs (12 atoms, 160 k-points): 9 s (bands at 4 k-points) and 13 s (bands at 18 k-points) on 4 vCPUs.", "Our DFT code, r²SCAN DFPT Γ-point phonons, permittivity and Born charges with their ground state (12 atoms, 108 k-points, further k-points of its own for the field's response): 29 s on 16 vCPUs (AMD EPYC).", "pydefect, finite-size charge corrections, 17 runs: 1 to 4 s each on 4 vCPUs, summing to 38 s.", "Its runs, timed or not, include those on the perfect crystal, and any on an element, but not those behind its hull of competing phases."]}}